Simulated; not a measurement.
{"formula": "Rb3Np2PuS6", "space_group": "C2/m", "property": "relaxed structure and formation energy", "method": {"name": "r²SCAN+rVV10", "program": "dft", "known_error": "On compounds of Pa to Cm in our tests, with or without rVV10, it missed over 50 measured formation enthalpies by 0.07 to 0.08 eV per atom and 147 volumes by 2.2% on average."}, "notes": ["A learned potential took the relaxation's first steps, and DFT finished it. No distortion of lower symmetry was looked for, except any that an order of spins or orbitals brings, so the crystal may be unstable against one.", "The values with spin–orbit coupling rest on a further run, with no atom moved and the spins started along c. All the others leave it out. With Pa to Cm we haven't tested the coupling's effect on the formation energy against measurement, and it can differ much between functionals and between programs.", "The hull is built from a list of measured and predicted phases of these elements, in the same method. Most of those were relaxed by a learned potential and then loosely by DFT, which in a few left the potential's cell as it was.", "In our tests the cohesive energies of Th to Cm missed by up to 1 eV per atom.", "The density takes Pu's mass number as 244.", "A label such as Rb1 counts that element's sites, in the structure's order.", "The formation energy is relative to bcc Rb, α-Np, distorted δ-Pu (not its usual form, antiferromagnetic in r²SCAN+rVV10, unlike the real metal) and orthorhombic S₈.", "Our list of phases has no other structure of this formula, so none was compared.", "A partly filled 5f shell has several states in r²SCAN, and a calculation can end in one that is up to 0.1 eV per atom above the lowest, with another gap and another ranking of the magnetic orders.", "The moments on neptunium and plutonium are the spins alone, without the orbital moment, which opposes the spin and is usually as large or larger. The real moments on neptunium and plutonium, and their order, may be quite different, or they may vanish. With five 5f electrons plutonium's real moment is about 1 μB at most, and with six it is zero, so a larger spin here doesn't mean a larger real moment.", "Neptunium and plutonium have no stable isotopes, so this crystal is radioactive.", "With spin–orbit coupling a gap in r²SCAN+rVV10 is usually too narrow, so it needn't be nearer the real one than the gap without.", "r²SCAN+rVV10 can choose the wrong magnetic order, or give one to a crystal that really has none."], "structure": {"cell": {"a": 7.216, "b": 12.477, "c": 7.964, "beta": 107.62}, "sites": [["Rb", "2a", 0, 0, 0], ["Rb", "4g", 0, 0.3334, 0], ["Np", "4h", 0, 0.1664, 0.5], ["Pu", "2d", 0, 0.5, 0.5], ["S", "4i", 0.2323, 0, 0.6967], ["S", "8j", 0.2316, 0.3335, 0.6962]], "relaxed_in": "r²SCAN+rVV10", "before_relaxation": {"source": "a calculated one from the Alexandria database", "space_group": "C2/m", "cell": {"a": 7.146, "b": 12.376, "c": 8.023, "beta": 107.27}, "sites": [["Rb", "2a", 0, 0, 0], ["Rb", "4g", 0, 0.3344, 0], ["Np", "4h", 0, 0.1667, 0.5], ["Pu", "2d", 0, 0.5, 0.5], ["S", "4i", 0.226, 0, 0.6896], ["S", "8j", 0.232, 0.3314, 0.6899]]}}, "values": {"formation_energy_eV_per_atom": -1.941, "energy_above_hull_meV_per_atom": 0, "cohesive_energy_eV_per_atom": 4.81, "band_gap_eV": 0.65, "gap_is_direct": false, "least_direct_gap_eV": 0.74, "density_g_per_cm3": 5.67, "volume_Å3_per_atom": 28.48, "magnetic_order": "ferromagnetic", "kind_of_order_is_decided_in_this_method": null, "net_moment_μB_per_formula_unit": 13.0, "formation_energy_with_spin_orbit_eV_per_atom": -1.903, "band_gap_with_spin_orbit_eV": 0.53, "dimensions_of_bonding": 3, "is_polar": false, "nearest_neighbours_Å": {"Pu–S": 2.82, "Np–S": 2.83, "Rb–S": 3.33}, "neighbours": {"Rb1": "6 S at 3.33 Å [RbS₆ octahedron, angles 77 to 103°]", "Rb2": "6 S at 3.33 Å [RbS₆ octahedron, angles 77 to 103°]", "Np": "6 S at 2.83 Å [NpS₆ octahedron, angles 85 to 95°]", "Pu": "6 S (4 at 2.82 and 2 at 2.83 Å) [PuS₆ octahedron, angles 85 to 95°]", "S1": "2 Np at 2.83 Å, 1 Pu at 2.83 Å and 3 Rb at 3.33 Å", "S2": "1 Pu at 2.82 Å, 2 Np at 2.83 Å and 3 Rb at 3.33 Å"}, "lowest_mixture_of_other_formulas": [{"formula": "Rb2NpPuS4", "space_group": "P2/m", "share_of_atoms": 0.667, "formation_energy_eV_per_atom": -1.945, "structure_is_from": "Alexandria"}, {"formula": "RbNpS2", "space_group": "R-3m", "share_of_atoms": 0.333, "formation_energy_eV_per_atom": -1.922, "structure_is_from": "Alexandria"}], "energy_above_that_mixture_meV_per_atom": -3}, "notes_on_the_results": {"notes": ["Through its 6 S, Np shares edges with 3 Np and 3 Pu. Through its 6 S, Pu shares edges with 6 Np. That count leaves out Rb.", "The band gap is indirect, from Γ to a point near k = (0.39, 0.44, −0.41). Both edges of the gap belong to the majority spin. The least direct gap within one spin lies at a point near k = (0.48, 0.41, −0.45). r²SCAN puts the filled 5f levels of neptunium and plutonium too high and the empty ones too low, so the real gap may be much wider than r²SCAN's. Here k is in the reciprocal axes of the conventional cell.", "Spin–orbit coupling changes the gap by at most a third, and on average narrows the direct gaps by under a third of the least one, so the bands are taken not to be inverted by it.", "A run with spin–orbit coupling can settle in several states, so it was started both afresh and from the saved density of a run without the coupling. The start from the density gives the values with the coupling, since it ended 17 meV per Np or Pu atom below the fresh start, which had a gap of 0.41 eV. These starts can't rule out a still lower state. Each run that read the density was on the DFT code, and its time includes a repeat of the run that saved it.", "The runs that ranked the magnetic orders may have filled the f orbitals differently. Another order may be as low or lower, so the one that is given isn't established."]}, "run_times": {"relaxation_and_ground_state": ["The learned potential PET-OMat, first guess at the structure, which DFT may not use (12 atoms): 9 s on 4 vCPUs (Intel Xeon).", "r²SCAN+rVV10 single point, 7 runs (12 atoms, spin-polarised): from 2.0 min to 4.6 min (both of those: 32 k-points, light settings) on 4 vCPUs (Intel Xeon), summing to 23 min.", "r²SCAN+rVV10 single point, 17 runs (spin-polarised): from 38 s (12 atoms, 48 k-points, light settings) to 11 min (24 atoms, 60 k-points) on 16 vCPUs, summing to 54 min.", "r²SCAN+rVV10 relaxation (12 atoms, 63 k-points, spin-polarised, 5 steps): 4.8 min on 16 vCPUs (Intel Xeon).", "r²SCAN+rVV10 relaxation, 2 runs (24 atoms, 60 k-points, spin-polarised, 4 steps): 9.1 to 14 min each on 32 vCPUs.", "r²SCAN+rVV10 relaxation, stopped by an error (24 atoms, 60 k-points, spin-polarised): 3.5 min on 16 vCPUs (AMD EPYC).", "r²SCAN+rVV10 single point with band energies, 4 runs (12 atoms, spin-polarised): from 2.0 min (32 k-points, bands at 18 k-points) to 4.3 min (120 k-points, bands at 137 k-points) on 16 vCPUs, summing to 12 min.", "r²SCAN+rVV10+SOC single point with band energies, 2 runs (12 atoms, 32 k-points): 6.8 min (bands at 18 k-points) and 9.0 min (with a search for the band edges over many further k-points) on 16 vCPUs.", "r²SCAN+rVV10+SOC single point with band energies, 2 runs (12 atoms, 32 k-points): 19 min (bands at 18 k-points) and 92 min (with a search for the band edges over many further k-points) on 4 vCPUs (Intel Xeon).", "Together these used 45 vCPU-hours."]}}